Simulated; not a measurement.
{"formula": "SrSnB2S6", "space_group": "R-3", "property": "Bader charges", "method": {"name": "r²SCAN, with Bader's analysis of the density", "program": "our DFT code", "known_error": "In our tests on over 100 crystals, our DFT code's and VASP's mean charges of an element differed by 0.01 e in the median, and by about 0.3 e at most, in perchlorates, where our DFT code's match a calculation with all the electrons."}, "notes": ["A Bader charge is not an oxidation state: in a salt it's usually smaller, and in an alloy it also counts how the atoms share the space.", "Our own script averages the atoms' charges, and gives any maximum of the density on a bond between two like atoms of a non-metal or metalloid to those atoms.", "The values leave out spin–orbit coupling.", "The remaining notes are on the crystal's structure and ground state.", "The gap in r²SCAN is typically 20 to 30% too narrow, by our tests."], "structure": {"cell": {"a": 6.119, "c": 20.93}, "sites": [["Sr", "3a", 0, 0, 0], ["Sn", "3b", 0, 0, 0.5], ["B", "6c", 0, 0, 0.2339], ["S", "18f", 0.019, 0.3045, 0.2393]], "relaxed_in": "r²SCAN", "starting_structure": "a calculated one from the Open Quantum Materials Database"}, "values": {"mean_charges_e": {"Sr": 1.6, "Sn": 1.71, "B": 1.8, "S": -1.15}, "mean_basin_volumes_Å3": {"Sr": 19.8, "Sn": 15.1, "B": 4.4, "S": 30.4}}, "ground_state": {"method": "r²SCAN", "program": "our DFT code", "energy_above_hull_meV_per_atom": 85, "magnetic_order": "none"}, "run_times": {"this_property": ["Our DFT code, r²SCAN single point with Bader charges (10 atoms, 196 k-points): 18 s on 4 vCPUs (AMD EPYC)."]}}